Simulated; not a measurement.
{"material": "amorphous Mg₁O₀.₆₁N₀.₂₆ on InGaAs₂", "family": "amorphous insulators on silicon, germanium and other cubic channels", "design": {"channel": "InGaAs2", "host": "Mg", "guest": null, "share": 0.4, "nitrogen": 0.3}, "what": "one periodic stack of amorphous Mg₁O₀.₆₁N₀.₂₆ and InGaAs₂(001), with two interfaces", "formula": "Ga24In24Mg103As40N30O70", "method": "A stack is periodic, with two abrupt interfaces on InGaAs₂(001), and has no native oxide, interlayer, hydrogen or fixed charge. Both of the channel's faces end in Ga and In. The insulator has just enough extra anions to take the electrons of the faces' cut bonds. The channel is an unstrained, ordered cell of eight atoms, and not a random alloy. The insulator was melted and quenched between the faces by the learned potential PET-MAD, with every mass set to 25 u, under restraints that keep the channel whole, its back bonds free of anions, the anions apart and the film unpolarised. Then r²SCAN relaxed it for up to about eight steps at one k-point, with the channel's inner planes held, and lined up the two sides by the potentials at their atoms. The insulator's edges are medians over 6 cells of the glass alone, which PET-MAD quenched and r²SCAN relaxed. They are from PBE0 with 1/ε∞ of exact exchange, in one snapshot of PET-MAD's zero-point and 300 K vibrations. The channel's edges are HSE06's at r²SCAN's lattice, with the valence edge raised as spin–orbit coupling raises r²SCAN's. The code is our DFT code, but for the channel's lattice and spin–orbit shift and the glass's ε∞, which are VASP's.", "check_against_measurements": {"summary": "This method failed its check, against internal photoemission from one group on 12 channels and photoemission from seven groups on silicon. Between channels, a change in the insulator's conduction edge over the channel's valence edge was 0.68 eV off (root mean square), where 0.5 was allowed and predicting no change gives 0.70. A change of insulator was 0.69 eV off for electrons, against 0.64, and 0.87 for holes, against 0.92. Without silica, both were about twice as far off as predicting no change. Against internal photoemission, the conduction edges of insulators other than silica lay 0.5 eV too low on silicon, on average, and 0.5 eV too high on germanium. Barriers for holes were 0.7 eV too high on average, and Al₂O₃'s and HfO₂'s on silicon 0.9 to 2.3 eV too high. Nine of the alloy channels weren't compared, SiGe among them. The channel's gap, which the barrier for electrons subtracts, is unchecked, as are the density, the permittivity and the bonds.", "properties": {}}, "caveats": ["The potential feels no long-range field, and it sets where the ions near the interface end up, and so the interface's dipole. Melting eight pairs again in r²SCAN moved their mean barriers by up to 0.7 eV, and the standard errors leave that out.", "A stack has a gap if r²SCAN gives it over 0.3 eV at its one k-point. The others are averaged in, and the mean is unsound if they are the majority.", "By our own rule, a cell is partly crystallised if its cations' strongest Bragg peak is over half a perfect crystal's. Glassy ones have 0.15 to 0.4 of it, and some lie between.", "The hybrid's gaps of these glasses can miss those of real films by about 2 eV either way. Silica's is 9.9 eV against a measured 8.9 (Afanas'ev and Stesmans, 2000)."], "this_stack": {"electron_barrier_ev": 1.66, "hole_barrier_ev": 1.074, "r2scan_gap_at_one_k_point_ev": 0.028}, "mean_of_all_stacks": {"electron_barrier_ev": 1.502, "hole_barrier_ev": 1.232, "percent_with_a_gap": 80.0}, "partly_crystallised": false, "strongest_bragg_peak_of_the_cations": 0.177, "mean_atom_of_the_channel_faces": {"bonds_to_insulator_anions": 1.75, "bonds_to_insulator_cations": 0.438, "bonds_along_the_face": 0.125, "share_with_under_four_bonds": 0.125}, "largest_force_left_ev_angstrom": 0.154, "quench_ps": 13.8, "structure_from_learned_potential": {"lattice_angstrom": [[11.782, 0.0, 0.0], [0.0, 11.782, 0.0], [0.0, 0.0, 35.2]], "sites_fractional": [["Ga", 0.0473, 0.0159, 0.4163], ["In", 0.2358, 0.2246, 0.4195], ["Ga", 0.0535, 0.4999, 0.4212], ["In", 0.2287, 0.7285, 0.424], ["Ga", 0.5266, 0.0208, 0.412], ["In", 0.7323, 0.2473, 0.4123], ["Ga", 0.5463, 0.5528, 0.4127], ["In", 0.6951, 0.7243, 0.4215], ["As", 0.1281, 0.3671, 0.3744], ["As", 0.396, 0.1403, 0.3757], ["As", 0.1251, 0.8676, 0.3754], ["As", 0.3887, 0.6419, 0.377], ["As", 0.6166, 0.389, 0.3733], ["As", 0.8984, 0.1345, 0.3778], ["As", 0.6233, 0.8781, 0.3725], ["As", 0.8987, 0.6339, 0.3862], ["Ga", 0.0026, 0.2552, 0.3335], ["In", 0.2587, 0.0042, 0.3359], ["Ga", 0.9982, 0.7488, 0.3363], ["In", 0.2589, 0.5066, 0.3359], ["Ga", 0.5047, 0.2587, 0.3326], ["In", 0.7612, 0.0083, 0.3349], ["Ga", 0.5021, 0.757, 0.3332], ["In", 0.7675, 0.5146, 0.3372], ["As", 0.1151, 0.125, 0.2929], ["As", 0.385, 0.375, 0.2929], ["As", 0.1151, 0.625, 0.2929], ["As", 0.385, 0.875, 0.2929], ["As", 0.6151, 0.125, 0.2929], ["As", 0.885, 0.375, 0.2929], ["As", 0.6151, 0.625, 0.2929], ["As", 0.885, 0.875, 0.2929], ["Ga", 0.0, 0.0, 0.251], ["In", 0.25, 0.25, 0.251], ["Ga", 0.0, 0.5, 0.251], ["In", 0.25, 0.75, 0.251], ["Ga", 0.5, 0.0, 0.251], ["In", 0.75, 0.25, 0.251], ["Ga", 0.5, 0.5, 0.251], ["In", 0.75, 0.75, 0.251], ["As", 0.1151, 0.375, 0.2092], ["As", 0.385, 0.125, 0.2092], ["As", 0.1151, 0.875, 0.2092], ["As", 0.385, 0.625, 0.2092], ["As", 0.6151, 0.375, 0.2092], ["As", 0.885, 0.125, 0.2092], ["As", 0.6151, 0.875, 0.2092], ["As", 0.885, 0.625, 0.2092], ["Ga", 0.0, 0.25, 0.1674], ["In", 0.25, 0.0, 0.1674], ["Ga", 0.0, 0.75, 0.1674], ["In", 0.25, 0.5, 0.1674], ["Ga", 0.5, 0.25, 0.1674], ["In", 0.75, 0.0, 0.1674], ["Ga", 0.5, 0.75, 0.1674], ["In", 0.75, 0.5, 0.1674], ["As", 0.1151, 0.125, 0.1255], ["As", 0.385, 0.375, 0.1255], ["As", 0.1151, 0.625, 0.1255], ["As", 0.385, 0.875, 0.1255], ["As", 0.6151, 0.125, 0.1255], ["As", 0.885, 0.375, 0.1255], ["As", 0.6151, 0.625, 0.1255], ["As", 0.885, 0.875, 0.1255], ["Ga", 0.9956, 0.0042, 0.0859], ["In", 0.2459, 0.2574, 0.0855], ["Ga", 0.9935, 0.5061, 0.0839], ["In", 0.2501, 0.751, 0.0833], ["Ga", 0.5071, 0.9963, 0.0826], ["In", 0.7458, 0.2521, 0.0833], ["Ga", 0.5005, 0.5019, 0.0819], ["In", 0.746, 0.7504, 0.0807], ["As", 0.1127, 0.3831, 0.0435], ["As", 0.3873, 0.1344, 0.0451], ["As", 0.1046, 0.8776, 0.0436], ["As", 0.3762, 0.6262, 0.0373], ["As", 0.6291, 0.3884, 0.0376], ["As", 0.8891, 0.1277, 0.0434], ["As", 0.6112, 0.8708, 0.0339], ["As", 0.8792, 0.6214, 0.0368], ["Ga", 0.0072, 0.258, 0.0007], ["In", 0.2461, 0.0078, 0.0087], ["Ga", 0.9952, 0.7558, 0.9982], ["In", 0.1958, 0.5416, 0.0007], ["Ga", 0.4881, 0.2741, 0.0067], ["In", 0.7768, 0.9847, 1.0], ["Ga", 0.4561, 0.7639, 0.9906], ["In", 0.8022, 0.4639, 0.9875], ["Mg", 0.6552, 0.2165, 0.8461], ["O", 0.3815, 0.5251, 0.6679], ["Mg", 0.9095, 0.8059, 0.4651], ["Mg", 0.4198, 0.3945, 0.7001], ["O", 0.8411, 0.9844, 0.8815], ["N", 0.5084, 0.8045, 0.6925], ["N", 0.7528, 0.3924, 0.7447], ["Mg", 0.9036, 0.2985, 0.8524], ["Mg", 0.3352, 0.3739, 0.9255], ["Mg", 0.3586, 0.228, 0.5105], ["Mg", 0.863, 0.5334, 0.5401], ["Mg", 0.6617, 0.5845, 0.5792], ["Mg", 0.0515, 0.5816, 0.4947], ["N", 0.1539, 0.0891, 0.4468], ["O", 0.5204, 0.2919, 0.5176], ["O", 0.5446, 0.3256, 0.6699], ["O", 0.3322, 0.4498, 0.5924], ["Mg", 0.2878, 0.9821, 0.4694], ["O", 0.3623, 0.8957, 0.9857], ["O", 0.8142, 0.0914, 0.5068], ["N", 0.9358, 0.7056, 0.51], ["Mg", 0.8812, 0.3279, 0.4902], ["Mg", 0.646, 0.1732, 0.493], ["N", 0.0162, 0.7977, 0.607], ["Mg", 0.009, 0.4012, 0.9123], ["O", 0.3439, 0.243, 0.7082], ["N", 0.0116, 0.7486, 0.8862], ["O", 0.6428, 0.5491, 0.8674], ["O", 0.2544, 0.8201, 0.4726], ["O", 0.923, 0.9548, 0.8077], ["N", 0.261, 0.2853, 0.8013], ["N", 0.171, 0.5762, 0.4485], ["Mg", 0.2276, 0.1147, 0.7878], ["N", 0.2822, 0.2257, 0.8937], ["O", 0.614, 0.6563, 0.7845], ["Mg", 0.5957, 0.3531, 0.7723], ["Mg", 0.8498, 0.2762, 0.7789], ["Mg", 0.437, 0.923, 0.9378], ["N", 0.8319, 0.5763, 0.5973], ["Mg", 0.2298, 0.4915, 0.5518], ["O", 0.6018, 0.0337, 0.5221], ["Mg", 0.7033, 0.136, 0.7248], ["O", 0.8314, 0.0806, 0.9529], ["O", 0.6988, 0.5071, 0.9443], ["Mg", 0.9174, 0.9444, 0.6267], ["Mg", 0.1369, 0.1691, 0.9212], ["Mg", 0.0052, 0.0215, 0.8563], ["Mg", 0.9383, 0.6846, 0.7589], ["O", 0.9609, 0.6491, 0.699], ["Mg", 0.6901, 0.3924, 0.6878], ["O", 0.9649, 0.2291, 0.595], ["Mg", 0.7119, 0.0696, 0.911], ["Mg", 0.6763, 0.9944, 0.6246], ["Mg", 0.164, 0.3241, 0.8519], ["Mg", 0.2845, 0.2879, 0.5947], ["Mg", 0.3667, 0.0785, 0.6186], ["Mg", 0.8406, 0.1799, 0.5583], ["O", 0.7305, 0.8126, 0.5604], ["Mg", 0.3524, 0.6848, 0.6836], ["O", 0.2328, 0.4965, 0.9453], ["N", 0.1386, 0.1073, 0.7357], ["Mg", 0.0977, 0.5351, 0.7117], ["O", 0.2563, 0.6889, 0.8917], ["O", 0.9898, 0.3384, 0.8053], ["Mg", 0.6442, 0.9261, 0.6962], ["Mg", 0.9051, 0.8579, 0.9105], ["Mg", 0.3522, 0.6045, 0.9296], ["N", 0.6727, 0.5609, 0.6767], ["Mg", 0.0194, 0.8258, 0.5459], ["O", 0.6978, 0.218, 0.5929], ["Mg", 0.2607, 0.0491, 0.8705], ["Mg", 0.388, 0.9308, 0.5498], ["Mg", 0.5668, 0.2876, 0.6176], ["O", 0.841, 0.3623, 0.5439], ["N", 0.3809, 0.0254, 0.7613], ["O", 0.4444, 0.489, 0.9067], ["Mg", 0.1294, 0.3268, 0.4935], ["O", 0.0598, 0.3641, 0.7142], ["N", 0.9292, 0.3498, 0.965], ["Mg", 0.4332, 0.8869, 0.6487], ["O", 0.4839, 0.7964, 0.5222], ["O", 0.072, 0.7787, 0.7806], ["Mg", 0.7249, 0.6004, 0.8223], ["N", 0.5452, 0.0347, 0.9163], ["Mg", 0.4217, 0.8755, 0.7354], ["Mg", 0.1806, 0.0861, 0.5457], ["O", 0.3469, 0.7755, 0.7727], ["O", 0.3021, 0.7786, 0.6376], ["O", 0.2194, 0.2684, 0.5429], ["Mg", 0.7516, 0.9711, 0.5428], ["O", 0.5347, 0.6768, 0.6053], ["O", 0.3879, 0.0661, 0.8374], ["Mg", 0.2447, 0.4645, 0.6403], ["Mg", 0.5499, 0.0595, 0.7806], ["O", 0.3911, 0.0375, 0.6706], ["Mg", 0.6222, 0.4207, 0.492], ["Mg", 0.774, 0.3881, 0.5974], ["N", 0.726, 0.836, 0.469], ["Mg", 0.9932, 0.0207, 0.9573], ["O", 0.4476, 0.4139, 0.753], ["N", 0.502, 0.9633, 0.5967], ["O", 0.7289, 0.3087, 0.4684], ["Mg", 0.1791, 0.2533, 0.6966], ["Mg", 0.0252, 0.3744, 0.6444], ["O", 0.3117, 0.9167, 0.8992], ["Mg", 0.5185, 0.6282, 0.5052], ["Mg", 0.3135, 0.7322, 0.5141], ["Mg", 0.9936, 0.0741, 0.7077], ["Mg", 0.498, 0.471, 0.8533], ["O", 0.4345, 0.2125, 0.5945], ["O", 0.8097, 0.1943, 0.8235], ["O", 0.0957, 0.6669, 0.9711], ["O", 0.6279, 0.0549, 0.8316], ["N", 0.179, 0.2881, 0.6397], ["Mg", 0.8293, 0.7519, 0.6035], ["Mg", 0.5486, 0.121, 0.566], ["Mg", 0.1597, 0.8443, 0.8993], ["Mg", 0.8944, 0.3288, 0.7107], ["O", 0.0985, 0.141, 0.9756], ["O", 0.562, 0.1982, 0.7459], ["N", 0.101, 0.491, 0.8705], ["O", 0.2008, 0.6751, 0.7054], ["Mg", 0.4008, 0.2478, 0.761], ["O", 0.9684, 0.0798, 0.6537], ["Mg", 0.5137, 0.9835, 0.8615], ["N", 0.8434, 0.3567, 0.6557], ["Mg", 0.8448, 0.548, 0.6576], ["Mg", 0.3212, 0.4566, 0.7859], ["O", 0.7876, 0.728, 0.7392], ["N", 0.4739, 0.7302, 0.9382], ["O", 0.2775, 0.804, 0.5617], ["Mg", 0.5606, 0.9049, 0.4877], ["Mg", 0.0165, 0.5953, 0.5943], ["N", 0.1575, 0.5234, 0.7738], ["O", 0.4311, 0.283, 0.9604], ["Mg", 0.5708, 0.8151, 0.5737], ["O", 0.0053, 0.2325, 0.5097], ["Mg", 0.0674, 0.9416, 0.7701], ["Mg", 0.7183, 0.4207, 0.8973], ["O", 0.0582, 0.9808, 0.533], ["O", 0.8659, 0.1639, 0.7345], ["O", 0.4988, 0.5067, 0.4602], ["Mg", 0.3859, 0.234, 0.8407], ["Mg", 0.9901, 0.0729, 0.4943], ["Mg", 0.5808, 0.5938, 0.9197], ["Mg", 0.5329, 0.519, 0.6428], ["O", 0.3804, 0.5626, 0.8257], ["Mg", 0.1213, 0.618, 0.9156], ["O", 0.7307, 0.2443, 0.8971], ["O", 0.9545, 0.9196, 0.7238], ["Mg", 0.8444, 0.1856, 0.6341], ["Mg", 0.014, 0.3333, 0.557], ["O", 0.6513, 0.0991, 0.4375], ["Mg", 0.3934, 0.7779, 0.8842], ["Mg", 0.787, 0.0284, 0.8312], ["O", 0.5921, 0.4393, 0.5958], ["Mg", 0.1185, 0.3398, 0.7688], ["O", 0.4489, 0.9651, 0.4517], ["Mg", 0.4606, 0.6932, 0.8037], ["Mg", 0.093, 0.699, 0.6623], ["Mg", 0.444, 0.1686, 0.921], ["N", 0.6741, 0.5684, 0.5208], ["O", 0.919, 0.869, 0.9688], ["N", 0.062, 0.4962, 0.545], ["Mg", 0.6672, 0.8015, 0.7645], ["N", 0.6773, 0.9689, 0.7515], ["O", 0.873, 0.4392, 0.882], ["Mg", 0.8445, 0.9806, 0.7581], ["N", 0.0897, 0.5363, 0.6422], ["O", 0.3274, 0.0589, 0.5189], ["O", 0.009, 0.2386, 0.8922], ["O", 0.9928, 0.4305, 0.4648], ["Mg", 0.8627, 0.2298, 0.9298], ["O", 0.8123, 0.0292, 0.5914], ["N", 0.8948, 0.6287, 0.8149], ["Mg", 0.364, 0.6891, 0.5942], ["O", 0.6502, 0.0849, 0.6732], ["O", 0.9391, 0.9633, 0.4512], ["Mg", 0.7776, 0.0008, 0.4581], ["O", 0.1542, 0.0089, 0.8261], ["Mg", 0.6336, 0.7213, 0.6628], ["O", 0.2808, 0.3242, 0.4683], ["O", 0.4657, 0.8298, 0.8389], ["Mg", 0.091, 0.1465, 0.6226], ["Mg", 0.2026, 0.6938, 0.7608], ["Mg", 0.8683, 0.7967, 0.6968], ["Mg", 0.2307, 0.5842, 0.8476], ["Mg", 0.3288, 0.4896, 0.4699], ["Mg", 0.4977, 0.166, 0.6902], ["Mg", 0.7567, 0.7224, 0.5139], ["N", 0.3625, 0.5648, 0.5233], ["Mg", 0.0213, 0.5036, 0.8103], ["Mg", 0.4647, 0.432, 0.5573], ["Mg", 0.9785, 0.781, 0.8271], ["Mg", 0.3506, 0.9192, 0.807], ["O", 0.2118, 0.0411, 0.5997], ["Mg", 0.1875, 0.8669, 0.6046], ["N", 0.7616, 0.8481, 0.6516], ["O", 0.0833, 0.0021, 0.9084], ["Mg", 0.9336, 0.5925, 0.8702], ["Mg", 0.2953, 0.0707, 0.7143], ["N", 0.5323, 0.319, 0.8278], ["Mg", 0.7027, 0.5788, 0.7355]]}, "structure_after_r2scan": {"lattice_angstrom": [[11.782, 0.0, 0.0], [0.0, 11.782, 0.0], [0.0, 0.0, 35.2]], "sites_fractional": [["Ga", 0.0405, 0.0163, 0.4198], ["In", 0.244, 0.22, 0.4169], ["Ga", 0.037, 0.4963, 0.4229], ["In", 0.2157, 0.7147, 0.4244], ["Ga", 0.5233, 0.0088, 0.4115], ["In", 0.723, 0.2364, 0.4136], ["Ga", 0.5363, 0.546, 0.4145], ["In", 0.6895, 0.7133, 0.4224], ["As", 0.1223, 0.3647, 0.3764], ["As", 0.3985, 0.1318, 0.3741], ["As", 0.1185, 0.8666, 0.3778], ["As", 0.3826, 0.6389, 0.3778], ["As", 0.6129, 0.3833, 0.3745], ["As", 0.8958, 0.1328, 0.3798], ["As", 0.6232, 0.87, 0.3725], ["As", 0.8949, 0.6327, 0.3855], ["Ga", 0.0008, 0.253, 0.3343], ["In", 0.2532, 0.9981, 0.3364], ["Ga", 0.9956, 0.7486, 0.3367], ["In", 0.2546, 0.5023, 0.3368], ["Ga", 0.5047, 0.2578, 0.3323], ["In", 0.7596, 0.0053, 0.3359], ["Ga", 0.4984, 0.7528, 0.3336], ["In", 0.7635, 0.5099, 0.338], ["As", 0.1151, 0.125, 0.2929], ["As", 0.385, 0.375, 0.2929], ["As", 0.1151, 0.625, 0.2929], ["As", 0.385, 0.875, 0.2929], ["As", 0.6151, 0.125, 0.2929], ["As", 0.885, 0.375, 0.2929], ["As", 0.6151, 0.625, 0.2929], ["As", 0.885, 0.875, 0.2929], ["Ga", 0.0, 0.0, 0.251], ["In", 0.25, 0.25, 0.251], ["Ga", 0.0, 0.5, 0.251], ["In", 0.25, 0.75, 0.251], ["Ga", 0.5, 0.0, 0.251], ["In", 0.75, 0.25, 0.251], ["Ga", 0.5, 0.5, 0.251], ["In", 0.75, 0.75, 0.251], ["As", 0.1151, 0.375, 0.2092], ["As", 0.385, 0.125, 0.2092], ["As", 0.1151, 0.875, 0.2092], ["As", 0.385, 0.625, 0.2092], ["As", 0.6151, 0.375, 0.2092], ["As", 0.885, 0.125, 0.2092], ["As", 0.6151, 0.875, 0.2092], ["As", 0.885, 0.625, 0.2092], ["Ga", 0.0, 0.25, 0.1674], ["In", 0.25, 0.0, 0.1674], ["Ga", 0.0, 0.75, 0.1674], ["In", 0.25, 0.5, 0.1674], ["Ga", 0.5, 0.25, 0.1674], ["In", 0.75, 0.0, 0.1674], ["Ga", 0.5, 0.75, 0.1674], ["In", 0.75, 0.5, 0.1674], ["As", 0.1151, 0.125, 0.1255], ["As", 0.385, 0.375, 0.1255], ["As", 0.1151, 0.625, 0.1255], ["As", 0.385, 0.875, 0.1255], ["As", 0.6151, 0.125, 0.1255], ["As", 0.885, 0.375, 0.1255], ["As", 0.6151, 0.625, 0.1255], ["As", 0.885, 0.875, 0.1255], ["Ga", 0.9963, 0.0025, 0.086], ["In", 0.2494, 0.2531, 0.0852], ["Ga", 0.9951, 0.5025, 0.084], ["In", 0.2511, 0.749, 0.0832], ["Ga", 0.5086, 0.9928, 0.0827], ["In", 0.7459, 0.2508, 0.0837], ["Ga", 0.5001, 0.4993, 0.0826], ["In", 0.7476, 0.7484, 0.081], ["As", 0.1067, 0.3703, 0.0444], ["As", 0.3872, 0.1263, 0.0445], ["As", 0.1005, 0.8713, 0.0438], ["As", 0.371, 0.6142, 0.0385], ["As", 0.6261, 0.3849, 0.0382], ["As", 0.8839, 0.1208, 0.0443], ["As", 0.608, 0.8623, 0.0346], ["As", 0.8766, 0.6133, 0.0377], ["Ga", 0.9998, 0.2439, 0.0012], ["In", 0.2451, 0.9962, 0.0094], ["Ga", 0.9921, 0.7458, 0.9992], ["In", 0.1875, 0.5289, 0.0025], ["Ga", 0.4874, 0.2667, 0.0069], ["In", 0.7746, 0.9736, 0.0017], ["Ga", 0.4523, 0.7479, 0.9925], ["In", 0.7975, 0.4531, 0.9886], ["Mg", 0.6431, 0.1908, 0.8472], ["O", 0.3624, 0.4937, 0.6675], ["Mg", 0.9009, 0.7948, 0.4668], ["Mg", 0.4028, 0.3647, 0.7002], ["O", 0.8327, 0.9589, 0.8839], ["N", 0.4885, 0.7739, 0.6936], ["N", 0.7364, 0.362, 0.7459], ["Mg", 0.8882, 0.2734, 0.8548], ["Mg", 0.3241, 0.3564, 0.9263], ["Mg", 0.3559, 0.2027, 0.5134], ["Mg", 0.8426, 0.5152, 0.5405], ["Mg", 0.6433, 0.5624, 0.5796], ["Mg", 0.031, 0.5645, 0.4958], ["N", 0.1548, 0.0899, 0.4486], ["O", 0.5062, 0.2811, 0.5184], ["O", 0.5274, 0.2952, 0.6704], ["O", 0.3084, 0.4151, 0.5902], ["Mg", 0.285, 0.9696, 0.4673], ["O", 0.364, 0.8823, 0.9895], ["O", 0.7956, 0.0731, 0.51], ["N", 0.9213, 0.6922, 0.5122], ["Mg", 0.8665, 0.3234, 0.4879], ["Mg", 0.6292, 0.1581, 0.4942], ["N", 0.0014, 0.7713, 0.6099], ["Mg", 0.9993, 0.3828, 0.9133], ["O", 0.3244, 0.2133, 0.7088], ["N", 0.0017, 0.7282, 0.887], ["O", 0.6313, 0.5266, 0.8689], ["O", 0.2464, 0.8103, 0.4718], ["O", 0.9127, 0.9273, 0.8087], ["N", 0.2463, 0.2558, 0.8022], ["N", 0.1593, 0.5643, 0.4515], ["Mg", 0.2148, 0.0827, 0.7896], ["N", 0.2751, 0.2057, 0.8955], ["O", 0.6016, 0.6288, 0.7867], ["Mg", 0.5789, 0.3241, 0.7736], ["Mg", 0.8395, 0.2499, 0.7801], ["Mg", 0.4318, 0.9057, 0.9402], ["N", 0.8123, 0.5524, 0.5993], ["Mg", 0.2119, 0.4785, 0.5511], ["O", 0.5851, 0.0161, 0.5238], ["Mg", 0.6857, 0.1058, 0.7266], ["O", 0.8226, 0.067, 0.954], ["O", 0.6904, 0.4904, 0.9456], ["Mg", 0.8994, 0.9197, 0.6292], ["Mg", 0.1296, 0.1538, 0.922], ["Mg", 0.999, 0.9862, 0.8564], ["Mg", 0.9252, 0.6511, 0.7595], ["O", 0.9444, 0.6155, 0.6974], ["Mg", 0.6716, 0.3631, 0.6885], ["O", 0.9496, 0.2164, 0.594], ["Mg", 0.704, 0.05, 0.9123], ["Mg", 0.6588, 0.9617, 0.628], ["Mg", 0.1439, 0.2988, 0.8526], ["Mg", 0.2647, 0.2557, 0.5927], ["Mg", 0.3545, 0.0493, 0.619], ["Mg", 0.819, 0.1733, 0.5571], ["O", 0.7199, 0.7946, 0.5625], ["Mg", 0.3348, 0.6549, 0.6822], ["O", 0.2238, 0.4793, 0.9479], ["N", 0.1227, 0.0706, 0.7376], ["Mg", 0.083, 0.5013, 0.7118], ["O", 0.2475, 0.6698, 0.8941], ["O", 0.9809, 0.3119, 0.8084], ["Mg", 0.6261, 0.8945, 0.6992], ["Mg", 0.8866, 0.827, 0.912], ["Mg", 0.3427, 0.5871, 0.9328], ["N", 0.6524, 0.5334, 0.6781], ["Mg", 0.0005, 0.8042, 0.5488], ["O", 0.6797, 0.2016, 0.5924], ["Mg", 0.2498, 0.026, 0.8734], ["Mg", 0.3862, 0.9094, 0.5489], ["Mg", 0.5456, 0.2684, 0.6169], ["O", 0.8266, 0.3451, 0.5434], ["N", 0.3623, 0.9929, 0.7625], ["O", 0.432, 0.473, 0.9079], ["Mg", 0.1374, 0.2256, 0.4887], ["O", 0.0423, 0.329, 0.7164], ["N", 0.9217, 0.3379, 0.9663], ["Mg", 0.4163, 0.8577, 0.6493], ["O", 0.4752, 0.7792, 0.5229], ["O", 0.0565, 0.7481, 0.7796], ["Mg", 0.7144, 0.5706, 0.8235], ["N", 0.5367, 0.0177, 0.9175], ["Mg", 0.4029, 0.8404, 0.7377], ["Mg", 0.176, 0.0438, 0.5472], ["O", 0.3285, 0.7448, 0.7757], ["O", 0.287, 0.7472, 0.6364], ["O", 0.1981, 0.2196, 0.5424], ["Mg", 0.7366, 0.9535, 0.5453], ["O", 0.5207, 0.656, 0.6069], ["O", 0.375, 0.0431, 0.8384], ["Mg", 0.2282, 0.433, 0.6393], ["Mg", 0.5346, 0.0274, 0.7825], ["O", 0.374, 0.009, 0.6712], ["Mg", 0.6068, 0.4068, 0.4923], ["Mg", 0.7572, 0.3679, 0.5977], ["N", 0.7171, 0.8246, 0.4709], ["Mg", 0.9836, 0.0048, 0.9538], ["O", 0.4312, 0.3839, 0.7534], ["N", 0.4906, 0.9368, 0.599], ["O", 0.7123, 0.2933, 0.4698], ["Mg", 0.1609, 0.2256, 0.696], ["Mg", 0.9986, 0.3395, 0.6387], ["O", 0.3048, 0.8958, 0.9027], ["Mg", 0.5041, 0.6136, 0.5057], ["Mg", 0.2951, 0.7185, 0.5132], ["Mg", 0.9776, 0.0459, 0.7074], ["Mg", 0.4867, 0.4481, 0.8547], ["O", 0.4179, 0.1839, 0.5942], ["O", 0.7978, 0.1681, 0.8247], ["O", 0.0927, 0.6563, 0.9725], ["O", 0.6167, 0.0288, 0.8332], ["N", 0.1609, 0.2616, 0.6393], ["Mg", 0.8118, 0.7276, 0.6056], ["Mg", 0.5422, 0.0935, 0.5701], ["Mg", 0.1514, 0.824, 0.8995], ["Mg", 0.8775, 0.2973, 0.7102], ["O", 0.0836, 0.1274, 0.9752], ["O", 0.5435, 0.1672, 0.748], ["N", 0.092, 0.4708, 0.872], ["O", 0.1841, 0.647, 0.705], ["Mg", 0.3824, 0.2197, 0.7614], ["O", 0.9535, 0.0588, 0.6535], ["Mg", 0.5003, 0.9623, 0.863], ["N", 0.8236, 0.3293, 0.656], ["Mg", 0.8274, 0.5199, 0.6592], ["Mg", 0.3066, 0.4307, 0.7866], ["O", 0.7753, 0.6942, 0.7401], ["N", 0.4672, 0.712, 0.9404], ["O", 0.2653, 0.7928, 0.5611], ["Mg", 0.5511, 0.8884, 0.4875], ["Mg", 0.9956, 0.5746, 0.5957], ["N", 0.1427, 0.4931, 0.7724], ["O", 0.4281, 0.2701, 0.961], ["Mg", 0.5606, 0.7923, 0.5748], ["O", 0.9837, 0.2172, 0.5048], ["Mg", 0.0551, 0.9094, 0.7676], ["Mg", 0.708, 0.4008, 0.8988], ["O", 0.0379, 0.9605, 0.5367], ["O", 0.8506, 0.1331, 0.736], ["O", 0.4819, 0.4965, 0.4611], ["Mg", 0.3724, 0.211, 0.8423], ["Mg", 0.9616, 0.0524, 0.5], ["Mg", 0.5701, 0.5734, 0.9208], ["Mg", 0.5141, 0.4964, 0.6432], ["O", 0.3679, 0.5344, 0.8267], ["Mg", 0.111, 0.5996, 0.9173], ["O", 0.7229, 0.2248, 0.8979], ["O", 0.9369, 0.892, 0.7237], ["Mg", 0.8231, 0.1573, 0.632], ["Mg", 0.0057, 0.3128, 0.5517], ["O", 0.6435, 0.0875, 0.4386], ["Mg", 0.3853, 0.7582, 0.8871], ["Mg", 0.7763, 0.0016, 0.8331], ["O", 0.5706, 0.4199, 0.5964], ["Mg", 0.1047, 0.3139, 0.7699], ["O", 0.4442, 0.9516, 0.4506], ["Mg", 0.4474, 0.6673, 0.8057], ["Mg", 0.0775, 0.6735, 0.6623], ["Mg", 0.4357, 0.1519, 0.9224], ["N", 0.6593, 0.5535, 0.5219], ["O", 0.9119, 0.8543, 0.9693], ["N", 0.0437, 0.4834, 0.5482], ["Mg", 0.6635, 0.7727, 0.7685], ["N", 0.6647, 0.9386, 0.754], ["O", 0.8623, 0.4181, 0.8837], ["Mg", 0.8327, 0.9596, 0.7591], ["N", 0.0674, 0.5025, 0.6436], ["O", 0.3209, 0.0334, 0.519], ["O", 0.0013, 0.2226, 0.8939], ["O", 0.9495, 0.4451, 0.4631], ["Mg", 0.8525, 0.2166, 0.9321], ["O", 0.7923, 0.011, 0.5956], ["N", 0.8834, 0.6012, 0.8158], ["Mg", 0.3527, 0.6704, 0.59], ["O", 0.6309, 0.0529, 0.6759], ["O", 0.9317, 0.9555, 0.4537], ["Mg", 0.7666, 0.9878, 0.4589], ["O", 0.1515, 0.9683, 0.8278], ["Mg", 0.6154, 0.6947, 0.6626], ["O", 0.2784, 0.3014, 0.4708], ["O", 0.4516, 0.8061, 0.8406], ["Mg", 0.0723, 0.1202, 0.6201], ["Mg", 0.1876, 0.6625, 0.7607], ["Mg", 0.8515, 0.7673, 0.6976], ["Mg", 0.2254, 0.5602, 0.8515], ["Mg", 0.312, 0.4718, 0.4717], ["Mg", 0.4822, 0.1363, 0.6903], ["Mg", 0.7433, 0.7076, 0.5147], ["N", 0.3489, 0.5545, 0.5268], ["Mg", 0.0132, 0.4787, 0.8117], ["Mg", 0.4466, 0.415, 0.5565], ["Mg", 0.9658, 0.7554, 0.8266], ["Mg", 0.3284, 0.891, 0.8099], ["O", 0.1974, 0.0139, 0.6021], ["Mg", 0.1744, 0.841, 0.6056], ["N", 0.7443, 0.8196, 0.6537], ["O", 0.0835, 0.9875, 0.9074], ["Mg", 0.9253, 0.5692, 0.8709], ["Mg", 0.2802, 0.042, 0.715], ["N", 0.5204, 0.2956, 0.8301], ["Mg", 0.6844, 0.5498, 0.7368]]}, "definitions": "The barrier for holes is the channel's valence edge less the insulator's, and that for electrons is the insulator's conduction edge less the channel's. By our own rule, the glass's valence edge passes over one filled level for every 20 anions, which in oxides usually puts it 0.2 to 0.7 eV under the highest, and with nitrogen can put it further. Its conduction edge passes over up to as many empty levels that are spread over fewer than ten atoms.", "run_times": ["r²SCAN and HSE06 on the channel's crystal in our DFT code (8 atoms): 279 s on 16 vCPUs (AMD EPYC).", "melt, quench and vibrations of the glass with PET-MAD, 6 runs (140 atoms): 3,152 to 3,461 s each on 4 vCPUs (AMD EPYC).", "r²SCAN relaxation of the glass in our DFT code, 6 runs (140 atoms): 93 to 361 s each on 16 vCPUs (AMD EPYC).", "levels of the glass in our DFT code, once with HSE06 and twice with dielectric-dependent PBE0, 6 runs (140 atoms): 344 to 725 s each on 16 vCPUs (AMD EPYC, Intel Xeon).", "melt and quench of the insulator on the channel with PET-MAD, 10 runs (291 atoms): 701 to 1,598 s each on 16 vCPUs (AMD EPYC, Intel Xeon).", "r²SCAN relaxation of the stack in our DFT code, 10 runs (291 atoms): 402 to 1,300 s each on 16 vCPUs (Intel Xeon)."]}